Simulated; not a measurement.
{"formula": "CoRhSi", "space_group": "P4/nmm", "property": "plasma frequency and Fermi velocity", "method": {"name": "r²SCAN", "program": "The DFT code and BoltzTraP2 26.3.1", "known_error": "In our tests on 28 metals, its plasma frequencies missed the measured ones by 13% in the median and were mostly too high, most of all in the magnets Fe and FeSn, at 1.7 and 2.6 times the measured."}, "notes": ["BoltzTraP2 interpolated the bands from 376 irreducible k-points. The sums over the Fermi surface are at 300 K, without spin–orbit coupling, averaged over magnetic domains. The plasma frequency is Drude's, unscreened. All electrons are taken to have one mean free path λ, which isn't calculated. Correlations that make electrons heavier are left out.", "These are the figures of the magnetic order that is given, and can change much with that order.", "The remaining notes are on the crystal's structure and ground state.", "r²SCAN puts the magnetic metals Cr, Fe and Co too low in energy beside many of their compounds, so one that has been made can seem unstable, most of all where that element is among its competing phases.", "r²SCAN can give a metal moments that are too large, or that the real one lacks, and can choose the wrong order."], "caution": "The crystal's structure or ground state is in some doubt; see the notes after the results.", "values": {"plasma_frequency_eV": 2.15, "rms_fermi_velocity_1e5_m_per_s": 2.46, "resistivity_times_mean_free_path_1e-16_ohm_m2": 28.5, "lowest_plasma_frequency_eV": 2.07, "highest_plasma_frequency_eV": 2.3, "resistivity_times_mean_free_path_along_best_axis_1e-16_ohm_m2": 23.9, "resistivity_times_mean_free_path_along_worst_axis_1e-16_ohm_m2": 31.5}, "structure": {"origin_choice": 2, "cell": {"a": 3.468, "c": 6.138}, "sites": [["Co", "2a", 0.75, 0.25, 0], ["Rh", "2c", 0.25, 0.25, 0.3538], ["Si", "2c", 0.25, 0.25, 0.7372]], "relaxed_in": "r²SCAN", "starting_structure": "a calculated one from the Alexandria database"}, "ground_state": {"method": "r²SCAN", "program": "dft", "energy_above_hull_meV_per_atom": 60, "magnetic_order": "antiferromagnetic"}, "notes_on_the_results": {"notes": ["The plasma frequency is 2.07 eV in the ab plane and 2.30 along c, with a root mean square of 2.15. On their own k-mesh, these sums have 0.36 states per eV and atom at the Fermi level.", "The resistivity times λ is 31.5 × 10⁻¹⁶ Ω m² in the ab plane and 23.9 along c, with a harmonic mean of 28.5.", "The remaining notes are on the crystal's structure and ground state.", "The pattern of the opposed spins is in doubt, since the order that was lowest in rougher runs seems to lack a change of structure by which the ground state gained.", "In its magnetic order, a distortion strains the crystal by up to 1.9% and shifts atoms by up to 0.07 Å, which is averaged out in the structure that is given."]}, "run_times": {"this_property": ["r²SCAN single point with band energies, 3 runs (12 atoms, 576 k-points, spin-polarised): from 24 s (bands at 150 k-points) to 32 s (bands at 320 k-points) on 16 vCPUs (AMD EPYC), summing to 87 s.", "BoltzTraP2, band interpolation and Boltzmann transport, 2 runs (12 atoms, 14 bands): 7 s (376 irreducible k-points) and 8 s (150 irreducible k-points) on 4 vCPUs (AMD EPYC).", "Together these used 24 vCPU-minutes."]}}